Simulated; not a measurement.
{"formula": "Ba2Cu5F14", "space_group": "C2/c", "property": "effective masses", "method": {"name": "r²SCAN without spin–orbit coupling or phonons, as the bare bands' conductivity masses, averaged over each edge's carriers at 300 K", "program": "The DFT code and BoltzTraP2 26.3.1", "known_error": "We have no test on magnets or on bands as narrow as its electrons' and holes', whose masses depend strongly on the functional, and whose real carriers often hop as small polarons."}, "notes": ["A carrier's mass is the harmonic mean over directions.", "The distance to the next band is the least at one k-point, among the states within 0.1 eV of the edge.", "The moments are held in their order, which a real crystal may have lost at 300 K. Another order, even of nearly the same energy, can halve or double a heavy mass.", "Values are capped at 50 mₑ. A heavier mass is only rough, and the interpolation's noise can make it far too light.", "Coordinates of k are in the reciprocal axes of the conventional cell.", "The remaining notes are on the crystal's structure and ground state.", "r²SCAN can choose the wrong magnetic order, or give one to a crystal that really has none."], "caution": "Some of these results are doubtful; see the notes after them.", "values": {"electron_mass_mₑ": "over 50", "electron_masses_by_direction_mₑ": {"along b": "over 50", "at 12° from c": "over 50", "at 12° from the normal to the bc plane": "over 50"}, "electron_density_of_states_mass_mₑ": 17, "effective_density_of_conduction_states_at_300_K_per_cm3": 1.7e+21, "conduction_bottom_at": "zone-boundary point k = (1, 0, −0.5)", "distance_to_the_next_conduction_band_of_its_spin_eV": 0.22, "hole_mass_mₑ": 37, "hole_masses_by_direction_mₑ": {"along b": 14, "along c": "over 50", "normal to the bc plane": "over 50"}, "hole_density_of_states_mass_mₑ": 14, "effective_density_of_valence_states_at_300_K_per_cm3": 1.3e+21, "valence_top_at": "zone-boundary point k = (0.5, 0.5, −0.5)", "distance_to_the_next_valence_band_of_its_spin_eV": 0.11}, "structure": {"cell": {"a": 18.123, "b": 6.637, "c": 10.358, "beta": 117.19}, "sites": [["Ba", "8f", 0.1628, 0.1165, 0.1299], ["Cu", "4e", 0, 0.1471, 0.25], ["Cu", "8f", 0.0353, 0.3592, 0.6399], ["Cu", "8f", 0.1751, 0.3808, 0.4921], ["F", "8f", 0.0314, 0.0742, 0.6412], ["F", "8f", 0.0364, 0.3526, 0.1327], ["F", "8f", 0.0769, 0.3711, 0.8883], ["F", "8f", 0.1094, 0.1482, 0.3955], ["F", "8f", 0.1409, 0.3407, 0.6408], ["F", "8f", 0.2223, 0.3654, 0.3633], ["F", "8f", 0.2506, 0.4211, 0.1059]], "relaxed_in": "r²SCAN", "starting_structure": "a measured one from the Crystallography Open Database"}, "ground_state": {"method": "r²SCAN", "program": "dft", "energy_above_hull_meV_per_atom": 0, "magnetic_order": "antiferromagnetic"}, "notes_on_the_results": {"notes": ["Electrons, whose edge lies at the zone-boundary point k = (1, 0, −0.5): 170 mₑ along b, 230 at 12° from c and 330 at 12° from the normal to the bc plane, with a harmonic mean of 220. Their density-of-states mass, with all bands and valleys, is 16.9 mₑ. At the edge's own wavevector, the next band of its spin lies 0.29 eV higher. Among the states within 0.1 eV of the edge, that vertical distance falls to about 0.22 eV.", "Holes, whose edge lies at the zone-boundary point k = (0.5, 0.5, −0.5): 13.8 mₑ along b, 130 along c and 2100 normal to the bc plane, with a harmonic mean of 37.2. Their density-of-states mass, with all bands and valleys, is 13.5 mₑ. At the edge's own wavevector, the next band of its spin lies 0.17 eV lower. Among the states within 0.1 eV of the edge, that vertical distance falls to about 0.11 eV.", "The gap of these bands, 1.19 eV, is well under HSE06's, 4.40, but HSE06 can overstate the gaps of such compounds, so either may be the nearer.", "The remaining notes are on the crystal's structure and ground state.", "Without a U, the gap in r²SCAN of a compound with moments on an open d shell can be several times too narrow."]}, "run_times": {"this_property": ["r²SCAN single point with band energies, 7 runs (42 atoms, 72 k-points, spin-polarised): from 74 s (bands at 1 k-point) to 7.3 min (bands at 160 k-points) on 16 vCPUs (AMD EPYC), summing to 31 min.", "BoltzTraP2, band interpolation and Boltzmann transport (42 atoms, 20 bands, 35 irreducible k-points): 7 s on 4 vCPUs (AMD EPYC).", "Together these used 8.2 vCPU-hours."]}}